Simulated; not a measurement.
{"step": "SiCl2CH3* → CH3* + SiCl2*", "face": "NbSi₂(10-12)", "about": "Part of a network of reactions for the thermal atomic layer deposition of NbSi2 on itself. The slab was cut from the crystal at rev-vdW-DF2's lattice (a = 4.810, c = 6.607 Å), and is 7.6 Å thick, with its lowest 52% of atoms held and Si outermost. In rev-vdW-DF2 it had the lowest surface energy, by only 1 to 3%, of 24 endings of 6 low-index faces that aren't polar, each in its smallest cell, at chemical potentials midway between those of the film's equilibria with its two neighbouring solids. In rev-vdW-DF2's tests of this slab with Cl, CO and an adatom, a finer k-mesh than the energies' moved an energy of adsorption by up to 0.006 eV (0.5%), a wider cell (where the site was the same) by 0.01 eV (1.0%), and more held layers by 0.03 eV (2.5%), where the percentages are of those energies' mean size.", "method": "Plane-wave PAW DFT in our DFT code. rev-vdW-DF2 made the structures and vibrations, from starts that learned potentials proposed, and r²SCAN+rVV10, optB88-vdW and RPBE are single points on those structures. optB88-vdW is close kin to rev-vdW-DF2, so their agreement shows little, and RPBE has no dispersion, so it binds large fragments too weakly. A star marks what is adsorbed. Each fragment is alone in its cell on a clean face, where a film that grows is crowded and rough. Energies are electronic, with no zero-point energy unless they say so. The slab is Nb27Si60, with its lowest 45 atoms held, in a cell of 1.53 nm² by 25 Å, with a dipole correction. Its k-mesh is 2×2 shifted for structures and 3×3 shifted for energies, which are extrapolated from a Gaussian smearing of 0.2 eV. Each energy had a search for lower electronic states. rev-vdW-DF2's also tested for a magnet, and the other methods have spin only where it found one. Wavenumbers are with the slab held still, so by the reduced mass the stretch of a bond to one of its atoms is too low, by up to about half where that atom is much the lighter. Reactants and products are each at their lowest found, and apart, from runs that aren't among those timed here. Atoms count as bonded within 1.22 times the sum of their covalent radii plus 0.1 Å, and hollows of different stacking aren't told apart.", "search": "The learned potential PET-MAD began 18 scans and 40 guesses with the bonds half made, and refined the lowest, which it also tried at 24 other places. Another learned potential climbed from 32 copies of the lowest tops. DFT tried 4 of the lowest paths, and a lower one may exist. Moves between sites and conformers are taken to be faster than the step. One calculator jumped between all these structures, which is the likely cause of any warning on its trajectory's energy.", "known_errors": ["Against 15 barriers of small molecules on Ru, Rh, Ir and NiAl, derived from measurements (three are those of functionals that match molecular beams, one of them RPBE), the mean absolute error was 0.41 eV (46% of the mean size) in rev-vdW-DF2, 0.50 (55%) in r²SCAN+rVV10, 0.35 (39%) in optB88-vdW and 0.16 (18%) in RPBE. On average rev-vdW-DF2 put the 7 from the gas 0.56 eV (77%) too low, the 5 splittings on the surface 0.29 eV (31%) too low and the 3 recombinations 0.28 eV (22%) too high. In rev-vdW-DF2, 29 differences between them of over 0.2 eV (0.87 on average) were 58% off, and 86% had the right sign. So rev-vdW-DF2 missed our pass mark (0.2 eV and 25%, with differences under 50% off and 85% right in sign). RPBE met it. Trends between faces are barely tested. No measured case had a halogen, a precursor or a large ligand, or was on Mo or a silicide.", "A random 162 steps were searched again on PET-MAD alone, about three times as hard and from another seed. In rev-vdW-DF2 its top was over 0.1 eV lower (about 14% of a typical barrier) in 24, and that much higher in 11. Only 10 of the lower ones were converged saddles that lead to the products, and those were at most 0.5 eV lower.", "As a test of the program alone, VASP made r²SCAN+rVV10 single points on the same structures for 1099 steps of smaller fragments without spin. Its barriers differed from our DFT code's by a mean 0.004 eV (0.6% of their mean size), and by at most 0.03."], "outcome": "The top is a saddle that was converged on DFT's forces, with a negative curvature along its mode. DFT relaxations from its two sides gave the structures before and after it. Those could stop at 0.05 eV/Å, so either may be a shelf and no true minimum.", "top_above_the_reactants_eV": {"rev-vdW-DF2": 0.95, "r²SCAN+rVV10": 1.03, "optB88-vdW": 1.11, "RPBE": 1.11, "range": "0.16 eV, 15% of their mean size (0.16 eV without RPBE)"}, "reaction_energy_eV": {"rev-vdW-DF2": -0.06, "r²SCAN+rVV10": -0.06, "optB88-vdW": 0.03, "RPBE": -0.04, "range": "0.09 eV, of values near zero (0.09 eV without RPBE)", "signs": "too near zero to tell"}, "rates": {"about": "By transition-state theory, at kT/h over the highest in free energy of the top and the two sides, with no tunnelling, diffusion or count of equivalent paths. Where two fragments meet, a constant is per site, and is to be multiplied by both coverages. The adsorbate's atoms vibrate harmonically on a rigid slab, with imaginary modes and those under 50 cm⁻¹ raised to that, which understates the entropy of what is loosely bound.", "°C": [200, 300, 400], "forward": {"rev-vdW-DF2_zero_point_change_to_the_top_eV": -0.04, "rev-vdW-DF2_prefactor_over_the_top_at_300_°C_per_s": "1.1e+12", "log10_rate_constant_per_s": {"rev-vdW-DF2": [2.3, 4.1, 5.3], "r²SCAN+rVV10": [1.5, 3.4, 4.7], "optB88-vdW": [0.7, 2.7, 4.1], "RPBE": [0.7, 2.7, 4.1], "range": [1.6, 1.4, 1.2], "range_without_RPBE": [1.6, 1.4, 1.2]}}, "backward": {"rev-vdW-DF2_zero_point_change_to_the_top_eV": -0.01, "rev-vdW-DF2_prefactor_over_the_top_at_300_°C_per_s": "1.8e+12", "log10_rate_constant_per_s": {"rev-vdW-DF2": [1.6, 3.4, 4.8], "r²SCAN+rVV10": [0.7, 2.7, 4.2], "optB88-vdW": [0.9, 2.9, 4.3], "RPBE": [0.2, 2.3, 3.8], "range": [1.4, 1.1, 1.0], "range_without_RPBE": [0.9, 0.7, 0.6]}}}, "in_rev-vdW-DF2": {"apart": {"SiCl2CH3*": "Si to 1 Si; Cl to 1 Nb", "CH3*": "C to 1 Nb and 1 Si; H to 1 Nb", "SiCl2*": "Si to 1 Nb and 1 Si"}, "along_the_path": {"before": {"eV_against_the_top_on_the_structures_mesh": -0.85, "parting_C1–Si5_Å": 1.88, "bonded": "Si to 1 Nb; Cl to 1 Si; Cl to 1 Nb"}, "top": {"eV_against_the_top_on_the_structures_mesh": 0.0, "parting_C1–Si5_Å": 2.25, "bonded": "C to 1 Si; Si to 1 Nb and 1 Si; Cl to 1 Nb"}, "after": {"eV_against_the_top_on_the_structures_mesh": -0.99, "parting_C1–Si5_Å": 3.82, "bonded": "C to 1 Nb and 1 Si; H to 1 Nb; Si to 1 Nb and 1 Si; Cl to 1 Nb"}}, "at_the_top": {"bonds_to_the_slab_Å": {"C1–Si(s)": [2.14], "Si5–Si(s)": [2.5], "Si5–Nb(s)": [2.52], "Cl7–Nb(s)": [2.74]}, "own_bonds_Å": {"C1–H2": 1.11, "C1–H3": 1.1, "C1–H4": 1.1, "C1–Si5": 2.25, "Si5–Cl6": 2.1, "Si5–Cl7": 2.22}, "bader_charge_e": -0.68, "bader_charges_e": {"C1": -0.71, "H2": 0.07, "H3": 0.06, "H4": 0.04, "Si5": 1.29, "Cl6": -0.73, "Cl7": -0.7}, "work_function_eV": {"clean": 4.98, "with_it": 4.73}, "d_band_centre_of_the_bonded_atoms_when_clean_eV": 0.62, "largest_move_of_a_slab_atom_Å": 0.22, "wavenumbers_cm-1": "233i 51 75 89 117 159 168 196 260 269 343 369 498 625 713 1208 1368 1373 2900 2952 3027", "structure_Å": "C1 0.00 0.00 2.07; H2 -0.60 -0.12 2.99; H3 0.85 -0.68 2.23; H4 0.34 1.04 2.05; Si5 -2.09 -0.36 1.30; Cl6 -3.10 0.45 2.95; Cl7 -1.80 -2.47 1.92; Si(s) 0.03 -0.46 -0.02; Nb(s) -2.37 0.06 -1.16; Nb(s) -1.00 -2.85 -0.67"}}, "run_times": ["a search for a fragment's poses with the learned potential PET-MAD (94 atoms): 737 s on 16 vCPUs (Intel Xeon).", "a search for a step's saddles with the learned potential PET-MAD (94 atoms): 1,320 s on 16 vCPUs (Intel Xeon).", "rev-vdW-DF2 search for a saddle and its ends in our DFT code, with the learned potential PET-MAD choosing the steps, 2 runs (94 atoms): 663 to 803 s each on 16 vCPUs (AMD EPYC, Intel Xeon).", "rev-vdW-DF2 relaxation of a slab in our DFT code (87 atoms): 33 s on 16 vCPUs (AMD EPYC).", "rev-vdW-DF2 single point on a slab in our DFT code, with a search for lower electronic states, 3 runs (87 to 94 atoms): 16 to 247 s each on 16 vCPUs (AMD EPYC).", "r²SCAN+rVV10 single point on a slab in our DFT code, with a search for lower electronic states, 2 runs (87 to 94 atoms): 89 to 153 s each on 16 vCPUs (AMD EPYC).", "optB88-vdW single point on a slab in our DFT code, with a search for lower electronic states, 2 runs (87 to 94 atoms): 48 to 54 s each on 16 vCPUs (AMD EPYC).", "RPBE single point on a slab in our DFT code, with a search for lower electronic states, 2 runs (87 to 94 atoms): 24 to 54 s each on 16 vCPUs (AMD EPYC, Intel Xeon).", "searches for saddles and their ends with a learned potential, and not DFT (94 atoms): 23 s on one shared H100.", "rev-vdW-DF2 force constants of an adsorbate by finite differences in our DFT code, 2 runs (94 atoms): 344 to 406 s each on 16 vCPUs (AMD EPYC)."]}